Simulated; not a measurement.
{"formula": "SrHoInBr6", "space_group": "P-31c", "property": "band gap", "method": {"name": "HSE06, without phonons or spin–orbit coupling", "program": "our DFT code", "known_error": "In our tests on six semiconductors with 4f electrons in the core, HSE06's gap was narrower than the measured one, mostly an edge of absorption, by 0.35 eV on average and by up to 0.6."}, "notes": ["Real 4f levels can lie within the gap, and absorb light below it.", "The gap with spin–orbit coupling isn't calculated, since our PAW files with 4f electrons in the core are only scalar-relativistic.", "Spin–orbit coupling, which is left out, may narrow this gap.", "The remaining notes are on the crystal's structure and ground state.", "Ho is calculated as trivalent, with its 4f electrons held in the core, so their moment and levels are left out. Its PAW file is pslibrary's, regenerated with an added f projector that was set by agreement with VASP."], "values": {"band_gap_eV": 3.85, "gap_type": "indirect", "valence_top_at": "Γ", "conduction_bottom_at": "M", "least_direct_gap_eV": 4.04, "least_direct_gap_at": "Γ", "band_gap_with_spin_orbit_eV": null}, "structure": {"cell": {"a": 7.576, "c": 13.263}, "sites": [["Sr", "2c", "1/3", "2/3", 0.25], ["Ho", "2d", "2/3", "1/3", 0.25], ["In", "2b", 0, 0, 0], ["Br", "12i", 0.0255, 0.3783, 0.628]], "relaxed_in": "r²SCAN+rVV10", "starting_structure": "a calculated one from the Alexandria database"}, "ground_state": {"method": "r²SCAN+rVV10", "program": "our DFT code", "energy_above_hull_meV_per_atom": 39, "band_gap_eV": 3.29, "magnetic_order_without_4f_moments": "none"}, "run_times": {"this_property": ["Our DFT code, HSE06 single point with band energies (18 atoms, 12 k-points, bands at 3 k-points): 2.8 min on 16 vCPUs (Intel Xeon)."]}}